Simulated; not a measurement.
{"formula": "K2La2O(BO3)2", "space_group": "P2_1/c", "property": "Bader charges", "method": {"name": "r²SCAN, with Bader's analysis of the density", "program": "our DFT code", "known_error": "In our tests on over 100 crystals, our DFT code's and VASP's mean charges of an element differed by 0.01 e in the median, and by about 0.3 e at most, in perchlorates, where our DFT code's match a calculation with all the electrons."}, "notes": ["Sites are numbered by element in the order of the structure's list, and are given only where an element's atoms differ by 0.05 e or more.", "A Bader charge is not an oxidation state: in a salt it's usually smaller, and in an alloy it also counts how the atoms share the space.", "Our own script averages the atoms' charges, and gives any maximum of the density on a bond between two like atoms of a non-metal or metalloid to those atoms.", "The remaining notes are on the crystal's structure and ground state.", "The gap in r²SCAN is typically 20 to 30% too narrow, by our tests."], "structure": {"cell": {"a": 11.423, "b": 6.699, "c": 10.832, "beta": 117.26}, "sites": [["K", "4e", 0.0327, 0.0624, 0.2647], ["K", "4e", 0.1173, 0.7445, 0.0549], ["La", "4e", 0.321, 0.0824, 0.9142], ["La", "4e", 0.4802, 0.5463, 0.1795], ["B", "4e", 0.1941, 0.2469, 0.0879], ["B", "4e", 0.3029, 0.6536, 0.8537], ["O", "4e", 0.121, 0.1496, 0.9641], ["O", "4e", 0.1406, 0.1525, 0.6605], ["O", "4e", 0.1988, 0.7455, 0.8585], ["O", "4e", 0.332, 0.2424, 0.1388], ["O", "4e", 0.3495, 0.0327, 0.4118], ["O", "4e", 0.3659, 0.7491, 0.287], ["O", "4e", 0.4731, 0.6193, 0.5978]], "relaxed_in": "r²SCAN", "starting_structure": "a calculated one from the Materials Project"}, "values": {"mean_charges_e": {"K": 0.85, "La": 2.19, "B": 2.39, "O": -1.55}, "charges_of_unlike_sites_e": {"O1": -1.6, "O2": -1.6, "O3": -1.59, "O4": -1.56, "O5": -1.57, "O6": -1.56, "O7": -1.36}, "mean_basin_volumes_Å3": {"K": 18.4, "La": 18.1, "B": 1.7, "O": 15.4}}, "ground_state": {"method": "r²SCAN", "program": "our DFT code", "energy_above_hull_meV_per_atom": 0, "magnetic_order": "none"}, "run_times": {"this_property": ["Our DFT code, r²SCAN single point with Bader charges (52 atoms, 60 k-points): 48 s on 16 vCPUs (AMD EPYC)."]}}